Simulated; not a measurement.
{"property": "core-level binding energies and their shifts (XPS)", "surface": "bare anatase TiO₂(101)", "species": "SiH3(NiPr2) ((diisopropylamino)silane), adsorbed whole. 1 of its H is bonded to 1 Ti of the surface.", "structure_from": "r²SCAN+rVV10 in our DFT code relaxed it, after a search with a learned potential. It's the lowest structure found in which the adsorbate stays whole, and its reactions, which may lead lower, weren't searched for. In that functional it lies at -0.89 eV from the clean slab and the free adsorbate.", "series": ["Core levels after adsorption of the monoaminosilanes on bare anatase TiO₂(101), changing the amino group", "Core levels after adsorption of SiH3(NiPr2) on bare oxides, changing the oxide"], "slab": "The slab was cut from the bulk crystal, with 4 corrugated layers, of which the lowest is held. Its back is bare and relaxed. Here its cell has 96 O, 48 Ti, Si, 17 H, 6 C and N in all, on 1.16 nm², which makes 0.86 of the added species per nm².", "definition": "A binding energy is the energy that takes one electron out of that atom's core shell, with the other electrons relaxed and the nuclei held, as in the main line of an X-ray photoelectron spectrum (XPS). It counts from the clean face's vacuum level, with the substrate's own lines held where they are on the clean face, as spectra are aligned in practice. A measured spectrum counts from the sample's Fermi level, and so lies several eV lower, so it's the distances between the lines here, the substrate's included, that compare with one. A shift is this line less the other, so that a positive one is a higher binding energy. Its initial-state part is the change in the depth of the shell's Kohn–Sham level without a hole, and its final-state part is the rest, which is negative where the hole is better screened. Satellites, multiplets and vibrations are left out.", "method": "Plane-wave PAW DFT in VASP 6.6.1, in r²SCAN, HSE06 and PBEsol, all on that one structure, with a cutoff of 450 eV, real-space projectors, Gaussian smearing of 0.05 eV, the Γ point, and the Coulomb kernel cut off across the vacuum. The PAW files are O, Ti_sv, Si_GW, H, C and N_GW. Each energy is the difference of two self-consistent total energies, with and without the hole (ΔSCF). The hole is spherical and has no spin, and the rest of the core is frozen. The runs have no spin. The electron leaves the slab. Our own classical correction turns the thin slab, with a hole in every cell, into a thick solid with one hole. It treats the hole as a charge in a layered dielectric (after Komsa and Pasquarello, Phys. Rev. Lett. 110, 095505, 2013), whose permittivity is the slab's own answer to a field in r²SCAN. With a hole the bands' fillings are held, with few or no empty bands, so VASP's warnings of too few bands and of their order are expected. The energy is minimised until a step gains under 3 meV, or for at most 16 steps (twice, if those still gain over 30), in PBEsol from the ground state's orbitals, and then in each other functional from the last one's. That aims at the state which grows out of the ground state, though where the hole pulls an empty level down, electrons can drift into it. Charges are Bader's, from critic2, and count the hole's own. They're only a rough guide to a shift, since a hole makes its atom's basin swell, and the border between two atoms of one element moves easily. So a species' gain of Bader electrons overstates what the hole draws from the slab, most of all where its atom is bonded to the surface. A bond here is a distance within about 0.4 Å of the sum of two covalent radii.", "scale": "The calculation gives only differences, so each functional is made to match one measured line of each element, which no shift depends on: Si 2p3/2 at 107.1 eV in SiH4 gas (our estimate from the 107.3 eV that Ozaki et al., 2016 give for Si 2p, which we take for the doublet's centre); N 1s at 405.52 eV in NH3 gas (as given by Jana and Herbert, 2023); C 1s at 290.84 eV in CH4 gas (as given by Wang and Chong, 2025); Ti 2p3/2 at 453.8 eV from the Fermi level in titanium (as given by the X-Ray Data Booklet), with HSE06 made to match r²SCAN on TiCl4 gas instead; O 1s at 539.9 eV in H2O gas (as given by Ozaki et al., 2016). ", "known_errors": "Our lab check was on OH, water and small molecules on oxides, half of them on TiO₂. r²SCAN missed 14 measured shifts between two lines of one element in one sample by 0.30 eV on average, or 11% of their mean size (HSE06 by 0.31 eV and PBEsol by 0.29 eV), and by 1.1 at most, and had the right sign in 14 of the 14 of 0.2 eV or more. It missed 4 distances between lines of unlike elements by 0.34 eV on average, or 0.16% (HSE06 by 0.26 eV and PBEsol by 0.53 eV), and by 0.5 at most. That met our own marks. It had no case like this one, with such a species on this sort of substrate, so these values' errors may be larger. A transition metal's own line in a compound is less sure: r²SCAN missed 6 measured shifts of Ti, Cr, Fe and Co between gases by 0.45 eV on average, or 18% (HSE06 by 0.30 eV). The scale of Ti is set in a metallic crystal, and carries over to other materials less well. On such scales r²SCAN's binding energies of gases were off from measurements by -0.1 to +0.1 eV for Sn, -1.2 to -0.3 eV for Ti, -1.1 to -0.3 eV for Cr, +0.3 to +0.4 eV for Fe and +0.2 to +0.9 eV for Co (at most 0.3%), and no other element was tested. A distance between such a line and another element's has that error too, and shifts between like compounds should be surer. On the molecules by which we chose the PAW files, r²SCAN's shifts differed on average from those of all-electron PySCF, whose whole core relaxes, by 0.18 eV for Si (7%; 6 molecules; 0.11 eV in the final-state part alone), 0.04 eV for N (1%; 8 molecules; 0.02 eV in the final-state part alone), 0.05 eV for C (1%; 10 molecules; 0.03 eV in the final-state part alone), 0.09 eV for Ti (3%; 3 molecules; 0.10 eV in the final-state part alone) and 0.03 eV for O (2%; 8 molecules; 0.05 eV in the final-state part alone). In tests on a few insulators and semiconductors, a line moved by 0.03 eV on average and 0.16 at most with the holes twice as far apart, at the same coverage (21 holes, in PBEsol); by 0.03 eV on average and 0.10 at most with a thicker slab (9 holes, in PBEsol); by 0.01 eV on average and 0.08 at most with a finer k-mesh (15 holes, in PBEsol); by 0.03 eV on average and 0.13 at most with a cutoff of 600 eV and exact projectors (9 holes, in r²SCAN). Between our thin slabs of one compound, the distance of the substrate's own lines from each other varies by up to about 0.4 eV (0.7 in SrTiO₃). No shift of a surface species from a free molecule was checked against measurements, and such a one also has the error of the face's vacuum level. The lines are for this coverage, and include the field of the species in the other cells. In three PBEsol tests outside metals, a quarter of the coverage moved a line by 0.14 to 0.37 eV, or 14 to 27% of the species' change to the vacuum level. A line also depends on its structure: bonds 0.02 Å shorter moved one molecule's Hf 4f by 0.22 eV.", "substrate": {"about": "Its own lines are of a hole on one atom near the clean slab's middle, which is only 6 Å under its outermost atoms, moved by their initial-state shifts to the mean of that element's atoms there.", "binding_energy_eV": {"Ti 2p3/2": {"r²SCAN": 463.4, "HSE06": 463.7, "PBEsol": 462.98}, "O 1s": {"r²SCAN": 535.58, "HSE06": 535.64, "PBEsol": 535.67}}, "electronic_permittivity_in_the_slab's_middle_in_r²SCAN": 5.3, "change_of_the_vacuum_level_from_the_clean_face's_in_r²SCAN_eV": -0.65}, "lines": [{"line": "Si 2p3/2", "atom": "Si1", "which_is": "Si in SiH3(NiPr2), bonded to 3 H and N", "atoms_like_it_with_itself": 1, "bond_lengths_ang": {"H": [1.48, 1.48, 1.51], "N": [1.7]}, "height_over_the_clean_face's_outermost_heavy_atom_ang": 2.5, "binding_energy_eV": {"r²SCAN": 106.28, "HSE06": 106.36, "PBEsol": 106.17}, "shifts": [{"from": "free SiH3(NiPr2)'s Si bonded to 3 H and N", "eV": {"r²SCAN": -0.14, "HSE06": -0.08, "PBEsol": -0.21}, "initial-state_part_in_r²SCAN_eV": 1.06, "final-state_part_in_r²SCAN_eV": -1.2}], "in_r²SCAN": {"bader_charge_without_and_with_the_hole_e": [2.75, 2.12], "species'_gain_of_bader_electrons_with_the_hole": 0.11, "correction_for_the_hole's_images_already_included_eV": 3.78}}, {"line": "N 1s", "atom": "N2", "which_is": "N in SiH3(NiPr2), bonded to 2 C and Si", "atoms_like_it_with_itself": 1, "bond_lengths_ang": {"C": [1.47, 1.48], "Si": [1.7]}, "height_over_the_clean_face's_outermost_heavy_atom_ang": 3.3, "binding_energy_eV": {"r²SCAN": 403.5, "HSE06": 403.55, "PBEsol": 403.62}, "shifts": [{"from": "free SiH3(NiPr2)'s N bonded to 2 C and Si", "eV": {"r²SCAN": -0.13, "HSE06": -0.11, "PBEsol": -0.19}, "initial-state_part_in_r²SCAN_eV": 0.93, "final-state_part_in_r²SCAN_eV": -1.06}], "in_r²SCAN": {"bader_charge_without_and_with_the_hole_e": [-1.57, -1.34], "species'_gain_of_bader_electrons_with_the_hole": 0.09, "correction_for_the_hole's_images_already_included_eV": 3.87}}, {"line": "C 1s", "atom": "C3", "which_is": "C in SiH3(NiPr2), bonded to H, N and 2 C", "atoms_like_it_with_itself": 2, "bond_lengths_ang": {"H": [1.09], "N": [1.48], "C": [1.52, 1.53]}, "height_over_the_clean_face's_outermost_heavy_atom_ang": 3.8, "binding_energy_eV": {"r²SCAN": 291.09, "HSE06": 291.16, "PBEsol": 291.11}, "shifts": [{"from": "free SiH3(NiPr2)'s C bonded to H, N and 2 C", "eV": {"r²SCAN": -0.27, "HSE06": -0.25, "PBEsol": -0.32}, "initial-state_part_in_r²SCAN_eV": 0.61, "final-state_part_in_r²SCAN_eV": -0.88}], "in_r²SCAN": {"bader_charge_without_and_with_the_hole_e": [0.39, -0.73], "species'_gain_of_bader_electrons_with_the_hole": 0.08, "range_of_the_like_atoms'_initial-state_shifts_from_this_one_eV": [0.0, 0.12], "correction_for_the_hole's_images_already_included_eV": 3.98}}, {"line": "C 1s", "atom": "C4", "which_is": "C in SiH3(NiPr2), bonded to 3 H and C", "atoms_like_it_with_itself": 4, "bond_lengths_ang": {"H": [1.09, 1.09, 1.09], "C": [1.53]}, "height_over_the_clean_face's_outermost_heavy_atom_ang": 5.2, "binding_energy_eV": {"r²SCAN": 290.11, "HSE06": 290.14, "PBEsol": 290.09}, "shifts": [{"from": "free SiH3(NiPr2)'s C bonded to 3 H and C", "eV": {"r²SCAN": -0.19, "HSE06": -0.17, "PBEsol": -0.25}, "initial-state_part_in_r²SCAN_eV": 0.58, "final-state_part_in_r²SCAN_eV": -0.77}], "in_r²SCAN": {"bader_charge_without_and_with_the_hole_e": [0.03, -1.09], "species'_gain_of_bader_electrons_with_the_hole": 0.07, "range_of_the_like_atoms'_initial-state_shifts_from_this_one_eV": [-0.11, 0.21], "correction_for_the_hole's_images_already_included_eV": 4.14}}, {"line": "Ti 2p3/2", "atom": "Ti5", "which_is": "surface Ti bonded to 5 O and H", "atoms_like_it_with_itself": 1, "bond_lengths_ang": {"O": [1.81, 1.83, 1.96, 1.97, 2.04], "H": [2.12]}, "height_over_the_clean_face's_outermost_heavy_atom_ang": -0.8, "doubt": "Its energy was slow to settle, probably as electrons drifted into a level that the hole pulls down. So every functional's value may include some or all of that transfer, and a measured line may be split, or lie higher. ", "binding_energy_eV": {"r²SCAN": 463.19, "HSE06": 463.47, "PBEsol": 462.83}, "shifts": [{"from": "the substrate's own line", "eV": {"r²SCAN": -0.21, "HSE06": -0.22, "PBEsol": -0.15}, "initial-state_part_in_r²SCAN_eV": -0.32, "final-state_part_in_r²SCAN_eV": 0.11}], "in_r²SCAN": {"bader_charge_without_and_with_the_hole_e": [2.26, 2.03], "correction_for_the_hole's_images_already_included_eV": 3.43}}], "agreement_of_the_functionals": {"shifts_whose_sign_they_agree_on": 4, "shifts_whose_sign_they_disagree_on": 0, "other_shifts_within_0.1_eV_of_zero_in_one_or_more": 1, "their_mean_span": "0.09 eV, or 46% of the shifts' mean size"}, "clean_face's_top_atoms'_binding_energies_in_r²SCAN_eV": ["Ti bonded to 5 O, 0.9 Å deep: 463.26", "Ti bonded to 6 O, 1.4 Å deep: 463.46"], "structure": {"about": "In Å, with z along the outward normal. The atoms with lines are numbered, and the rest of the species and the slab's nearest atoms follow.", "cell_ang": [[11.325, 0.0, 0.0], [0.0, 10.247, 0.0], [0.0, 0.0, 29.0]], "atoms": ["Si1 0.00 0.00 0.00", "N2 -1.48 0.39 0.74", "C3 -1.74 1.72 1.34", "C4 -1.07 1.85 2.70", "Ti5 0.20 1.45 -3.32", "H 0.13 -1.47 -0.12", "H 1.15 0.62 0.71", "H 0.15 0.54 -1.41", "C -3.65 0.05 -0.43", "C -2.64 -0.50 0.58", "C -3.30 -0.84 1.91", "C -1.33 2.84 0.40", "H -4.04 1.03 -0.13", "H -3.14 0.14 -1.38", "H -4.49 -0.63 -0.57", "H -2.25 -1.44 0.16", "H -3.74 0.05 2.38", "H -2.58 -1.27 2.60", "H -4.11 -1.55 1.76", "H -2.82 1.79 1.48", "H 0.02 1.80 2.61", "H -1.39 1.05 3.37", "H -1.32 2.81 3.16", "H -1.84 2.77 -0.57", "H -1.56 3.81 0.84", "H -0.25 2.83 0.21", "O 0.20 2.41 -4.85", "O 0.20 3.08 -2.48", "O -1.70 0.97 -3.21", "O 2.10 0.95 -3.17", "O 0.20 -0.49 -3.95", "Ti -3.59 1.45 -3.37", "O -5.47 -2.06 -2.51", "O -3.58 3.06 -2.49", "O -3.59 -0.49 -3.95", "O -1.70 -2.04 -2.52", "Ti 0.20 4.23 -3.91", "O -5.47 0.94 -3.15", "Ti 2.08 -0.88 -3.93", "Ti -1.69 -0.87 -3.96", "O 2.08 -2.05 -2.51", "Ti -5.47 -0.89 -3.93"]}, "run_times": ["the ground state of a slab in VASP, in PBEsol and then r²SCAN and then HSE06, with its answer to a field (169 atoms): 6,381 s on 16 vCPUs (Intel Xeon).", "a core hole of a slab in VASP, in PBEsol and then r²SCAN and then HSE06, 5 runs (169 atoms): 2,668 to 3,612 s each on 16 vCPUs (AMD EPYC, Intel Xeon)."]}